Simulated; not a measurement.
{"formula": "Li2UNpN4", "space_group": "I-4m2", "property": "Bader charges", "method": {"name": "r²SCAN, with Bader's analysis of the density", "program": "our DFT code", "known_error": "In our tests on over 100 crystals, our DFT code's and VASP's mean charges of an element differed by 0.01 e in the median, and by about 0.3 e at most, in perchlorates, where our DFT code's match a calculation with all the electrons."}, "notes": ["A Bader charge is not an oxidation state: in a salt it's usually smaller, and in an alloy it also counts how the atoms share the space.", "Our own script averages the atoms' charges, and gives any maximum of the density on a bond between two like atoms of a non-metal or metalloid to those atoms.", "The values leave out spin–orbit coupling.", "The remaining notes are on the crystal's structure and ground state.", "A partly filled 5f shell has several states in r²SCAN, and a calculation can end in one that is up to 0.1 eV per atom above the lowest, with another gap and another ranking of the magnetic orders. In our tests against measurement, r²SCAN bound U₂N₃ too strongly, by 0.12 to 0.15 eV per atom, though it had UN's formation energy right.", "The ground state's moments on neptunium are the spins alone, without the orbital moments that spin–orbit coupling brings. The real moments on neptunium, and their order, may be quite different, or they may vanish.", "r²SCAN can choose the wrong magnetic order, or give one to a crystal that really has none."], "values": {"mean_charges_e": {"Li": 0.88, "U": 2.51, "Np": 2.15, "N": -1.61}, "mean_basin_volumes_Å3": {"Li": 3.5, "U": 15.4, "Np": 17.7, "N": 16.6}}, "structure": {"cell": {"a": 4.348, "c": 11.269}, "sites": [["Li", "2a", 0, 0, 0], ["Li", "2c", 0, 0.5, 0.25], ["U", "2b", 0, 0, 0.5], ["Np", "2d", 0, 0.5, 0.75], ["N", "4e", 0, 0, 0.3048], ["N", "4f", 0, 0.5, 0.532]], "relaxed_in": "r²SCAN", "starting_structure": "a calculated one from the Alexandria database"}, "ground_state": {"method": "r²SCAN", "program": "our DFT code", "energy_above_hull_meV_per_atom": null, "magnetic_order": "ferromagnetic"}, "notes_on_the_results": {"notes": ["The remaining notes are on the crystal's structure and ground state.", "r²SCAN puts the filled 5f levels of neptunium too high and the empty ones too low, so the real gap may be much wider than r²SCAN's. Spin–orbit coupling, which is left out, splits the 5f bands of uranium and neptunium, and may change the band gap markedly.", "The gap can differ in other magnetic orders that lie close in energy.", "The f electrons can settle in several states here, and a plain start needn't reach the lowest. So after a first relaxation and search of the magnetic orders, our DFT code searched for it, on coarse settings and with no symmetry imposed. The r²SCAN structure and order were then found again, starting from that search's orbitals. A lower state may still exist, as in a larger cell. The crystal isn't compared with competing phases, since their orbitals weren't searched in that way. The ground state wasn't run with spin–orbit coupling."]}, "run_times": {"this_property": ["Our DFT code, r²SCAN single point with Bader charges (8 atoms, 392 k-points, spin-polarised): 35 s on 4 vCPUs (Intel Xeon)."]}}